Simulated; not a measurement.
{"formula": "CoPd5", "space_group": "Cmmm", "property": "magnetic moments under pressure", "method": {"name": "r²SCAN, from cells of slightly less and more volume with the shape and atoms relaxed, at 0 K", "program": "dft", "known_error": "In our tests of r²SCAN on three strongly magnetic metals, the net moment's fall with pressure was within 12% of the measured one in two of them, but three times too small in YFe₂, and in 29 crystals whose d ln m/d ln V was 1 or more, another meta-GGA found no magnetic order in half, and typically differed by a factor of two in the rest."}, "notes": ["The remaining notes are on the crystal's structure and ground state.", "r²SCAN puts the magnetic metals Cr, Fe and Co too low in energy beside many of their compounds, so one that has been made can seem unstable, most of all where that element is among its competing phases.", "r²SCAN can give a metal moments that are too large, or that the real one lacks, and can choose the wrong order."], "caution": "Some of these results are doubtful; see the notes after them.", "values": {"log_moment_slope_with_log_volume": 0.23, "hydrostatic_bulk_modulus_GPa": 180}, "structure": {"cell": {"a": 3.862, "b": 11.585, "c": 3.885}, "sites": [["Co", "2a", 0, 0, 0], ["Pd", "2c", 0.5, 0, 0.5], ["Pd", "4i", 0, 0.3379, 0], ["Pd", "4j", 0, 0.1643, 0.5]], "relaxed_in": "r²SCAN", "starting_structure": "a calculated one from the Alexandria database"}, "ground_state": {"method": "r²SCAN", "program": "dft", "energy_above_hull_meV_per_atom": 4, "magnetic_order": "ferromagnetic"}, "notes_on_the_results": {"notes": ["With 2% less and more volume (steps of 0.02 in ln V), and the shape and atoms relaxed, in the same magnetic order, the pressure changes by +3.79 and −3.41 GPa, which is a bulk modulus of 180 GPa. Each 1% of volume changes a by 0.32%, b by 0.35% and c by 0.33%.", "The integral of the spin density's size, which is 0.73 μB per atom, changes by −0.50% when squeezed and by +0.43% when stretched, so d ln m/d ln V is 0.23. The net moment changes by −0.019 and +0.016 μB per formula unit.", "Its elastic constants didn't settle whether the structure is mechanically stable, and these results are for it with its symmetry kept."]}, "run_times": {"this_property": ["r²SCAN relaxation in a fixed cell, 6 runs (6 atoms, 972 k-points, spin-polarised): from 14 s (1 step) to 32 s (3 steps) on 16 vCPUs (AMD EPYC), summing to 2.5 min."]}}